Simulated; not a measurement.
{"formula": "Cs2KYCl6", "space_group": "P2_1/c", "property": "effective masses", "method": {"name": "r²SCAN+rVV10 without spin–orbit coupling or phonons, as the bare bands' conductivity masses, averaged over each edge's carriers at 300 K", "program": "The DFT code and BoltzTraP2 26.3.1", "known_error": "We have no test on bands as narrow as its holes', whose masses depend strongly on the functional, and whose real carriers often hop as small polarons, while in our tests the electrons' masses of 12 semiconductors were 8% off HSE06's."}, "notes": ["A carrier's mass is the harmonic mean over directions.", "The distance to the next band is the least at one k-point, among the states within 0.1 eV of the edge.", "Spin–orbit coupling splits a degenerate valence top, and can make the holes' density-of-states mass lighter.", "Coordinates of k are in the reciprocal axes of the conventional cell.", "The remaining notes are on the crystal's structure and ground state.", "The gap of a halide in r²SCAN+rVV10 is typically 25 to 35% too narrow, by our tests."], "caution": "The crystal's structure or ground state is in some doubt; see the notes after the results.", "structure": {"cell": {"a": 7.731, "b": 7.849, "c": 13.54, "beta": 124.96}, "sites": [["Cs", "4e", 0.2602, 0.0435, 0.7501], ["K", "2a", 0, 0, 0], ["Y", "2d", 0.5, 0, 0.5], ["Cl", "4e", 0.2096, 0.0063, 0.2665], ["Cl", "4e", 0.2542, 0.6911, 0.0301], ["Cl", "4e", 0.339, 0.2244, 0.0283]], "relaxed_in": "r²SCAN+rVV10", "starting_structure": "a calculated one from the Alexandria database"}, "values": {"electron_mass_mₑ": 2.8, "electron_masses_by_direction_mₑ": {"at 4° from the normal to the ab plane": 2.0, "along b": 3.3, "at 4° from a": 3.6}, "electron_density_of_states_mass_mₑ": 3.3, "effective_density_of_conduction_states_at_300_K_per_cm3": 1.5e+20, "conduction_bottom_at": "Γ", "distance_to_the_next_conduction_band_eV": 0.0, "hole_mass_mₑ": 12, "hole_masses_by_direction_mₑ": {"at 4° from the normal to the ab plane": 9.0, "along b": 14, "at 4° from a": 15}, "hole_density_of_states_mass_mₑ": 15, "effective_density_of_valence_states_at_300_K_per_cm3": 1.4e+21, "valence_top_at": "zone-boundary point k = (0.5, 0.5, −0.5)", "distance_to_the_next_valence_band_eV": 0.0}, "ground_state": {"method": "r²SCAN+rVV10", "program": "dft", "energy_above_hull_meV_per_atom": 2, "magnetic_order": "none"}, "notes_on_the_results": {"notes": ["Two bands meet at the valence top, to within 5 meV.", "The remaining notes are on the crystal's structure and ground state.", "Learned potentials relaxed some other structures of this formula and put them higher, and DFT didn't calculate them, so one may still be lower."]}, "run_times": {"this_property": ["r²SCAN+rVV10 single point with band energies, 5 runs (20 atoms, 18 k-points): from 15 s (bands at 30 k-points) to 60 s (bands at 320 k-points) on 16 vCPUs, summing to 2.9 min.", "r²SCAN+rVV10 single point with band energies (20 atoms, 18 k-points, bands at 1 k-point): 17 s on 4 vCPUs (Intel Xeon).", "BoltzTraP2, band interpolation and Boltzmann transport (20 atoms, 23 bands, 398 irreducible k-points): 6 s on 4 vCPUs (AMD EPYC).", "Together these used 47 vCPU-minutes."]}}